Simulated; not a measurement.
{"formula": "Y2Zn17", "space_group": "R-3m", "property": "Seebeck coefficient against doping and temperature", "of": {"carriers": "holes"}, "method": {"name": "Boltzmann equation at a constant relaxation time, on r²SCAN's bands with spin–orbit coupling", "program": "The DFT code and BoltzTraP2 26.3.1", "known_error": "In our tests on six undoped semimetals at 300 K, it had the wrong sign in four, and missed the measured coefficients by 9 to 177 μV/K. In later tests with the DFT code on ScAs and WSi₂, whose bands overlap by over 1 eV, it had the right signs, and missed their small coefficients by up to 7 μV/K. Our only test on a doped crystal whose bands overlap by over 0.1 eV in r²SCAN was Cu₃SbSe₄, which is really a semiconductor, and there it missed measured coefficients by up to 340 μV/K."}, "notes": ["Each mass is that of one parabolic band with as many holes and the same conductivity or Seebeck coefficient. Those are of the holes alone, and count the undoped crystal's own among them.", "The values without an axis are for grains of all orientations side by side.", "While one sign of carrier conducts, the coefficient depends on how the relaxation time changes with energy, and not on its length. The second set of values has scattering in proportion to the density of states, which in doped crystals missed measurements by more, nearly always falling short, and sometimes had the wrong sign. Among undoped semimetals it had the measured sign in CoSi, NbP, NbAs, TaAs and ScAs, but on r²SCAN's bands not in Fe₂VAl.", "Doping only moves the Fermi level in the static crystal's bands, which is crude at 10²¹ per cm³. Phonon drag and polarons are left out, and whether the crystal can be so doped or so heated isn't calculated."], "caution": "Some of these results are doubtful; see the notes after them.", "structure": {"cell": {"a": 8.854, "c": 12.968}, "sites": [["Y", "6c", 0, 0, 0.3355], ["Zn", "6c", 0, 0, 0.0992], ["Zn", "9d", 0.5, 0, 0.5], ["Zn", "18f", 0.2955, 0, 0], ["Zn", "18h", 0.1626, 0.8374, 0.4866]], "relaxed_in": "r²SCAN", "starting_structure": "a measured one from the Crystallography Open Database"}, "values": {"seebeck_coefficient_microvolt_per_K": null}, "ground_state": {"method": "r²SCAN", "program": "dft", "energy_above_hull_meV_per_atom": 0, "magnetic_order": "none"}, "notes_on_the_results": {"notes": ["The interpolation misses further points by about 25 meV, which is more than our check allows. So the figures are only a guide, and aren't counted as this crystal's values.", "The undoped crystal's own electrons and holes change the coefficient by 10 μV/K or more up to 10²¹ per cm³ at 300 K, up to 10²¹ at 600 K and up to 10²¹ at 900 K, and the second set's often at heavier doping and lower temperature too. Those values, of which some even have their sign reversed, hang on the overlap, and on giving electrons and holes the same relaxation time. r²SCAN can close a real gap.", "The bands have an overlap of 1.02 eV, against an overlap of 0.83 eV without spin–orbit coupling. A narrow gap or an overlap can change much with the method, and these results with it.", "Within 0.3 eV of their top, the valence bands have maxima at a point near k = (0, 0, 0.65) (2 valleys), at a point near k = (0.27, 0.4, 0.32) (12 valleys, 0.07 eV lower), at a point near k = (0, 0.27, 0.73) (6 valleys, 0.23 eV lower) and at a point near k = (0.02, 0.43, 0.43) (6 valleys, 0.28 eV lower). Here k is in the reciprocal axes of the conventional cell. Valleys with a barrier of under 15 meV between them count as one.", "BoltzTraP2 interpolated the bands from 684 k-points that symmetry leaves distinct, and misses further points in and around the overlap by about 25 meV.", "If the real crystal has a gap, even HSE06 may leave it too narrow or closed, since the structure was relaxed without one, which can move the bonds that set it.", "The undoped values hang on the overlap, and the coefficient above all on the assumption that electrons and holes have the same relaxation time.", "No doping that was calculated gives the coefficient the carriers' own sign, so they have no power factor."]}, "run_times": {"this_property": ["r²SCAN+SOC single point with band energies, 6 runs (19 atoms, 6×6×6 k-mesh): from 45 s (bands at 26 k-points) to 2.1 min (bands at 162 k-points) on 16 vCPUs (AMD EPYC), summing to 9.8 min.", "BoltzTraP2, band interpolation and Boltzmann transport (19 atoms, 15 bands, 684 irreducible k-points): 25 s on 4 vCPUs (AMD EPYC).", "BoltzTraP2, band interpolation and search for valleys (19 atoms, 15 bands, 684 irreducible k-points): 18 s on 4 vCPUs (AMD EPYC).", "Together these used 2.7 vCPU-hours."]}}